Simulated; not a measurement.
{"formula": "SrPtGa3", "space_group": "Cmcm", "property": "relaxed structure and formation energy", "method": {"name": "r²SCAN", "program": "our DFT code", "known_error": "On alloys and other crystals with few anions or none in our tests, it missed measured formation enthalpies by 0.05 eV per atom and volumes by 1.5% on average. Its competing phases and elements may have used any of our builds. Put on one zero, their energies agreed within 0.13 meV per atom in nine of ten, but about one magnetic run in fifty ended in another state."}, "notes": ["A learned potential took the relaxation's first steps, and DFT finished it. No distortion of lower symmetry was looked for, except any that an order of spins or orbitals brings, so the crystal may be unstable against one.", "The values with spin–orbit coupling rest on a further run, with no atom moved. All the others leave it out. In our tests on six compounds, our DFT code and VASP differed by 0.01 eV per atom on average in the coupling's effect on the formation energy.", "The hull is built from a list of measured and predicted phases of these elements, in the same method. Most of those were relaxed by a learned potential and then loosely by DFT, which in a few left the potential's cell as it was.", "In our tests the cohesive energies of 22 transition metals missed by 0.4 eV per atom on average, and a compound carries its elements' errors in proportion.", "The states at the Fermi level are averaged over about 0.1 eV.", "A label such as Ga1 counts that element's sites, in the structure's order.", "The formation energy is relative to fcc Sr (ferromagnetic in r²SCAN, unlike the real metal; the moments lower that metal by about 8 meV per Sr atom), fcc Pt and α-Ga."], "caution": "Some of these results are doubtful; see the notes after them.", "structure": {"cell": {"a": 6.35, "b": 10.452, "c": 6.064}, "sites": [["Sr", "4c", 0, 0.2389, 0.25], ["Pt", "4c", 0, 0.8932, 0.25], ["Ga", "4c", 0, 0.6552, 0.25], ["Ga", "8e", 0.2702, 0, 0]], "relaxed_in": "r²SCAN", "before_relaxation": {"source": "a guess, made by putting other elements into another crystal's structure, and relaxing or resizing it with learned potentials", "space_group": "Cmcm", "cell": {"a": 6.349, "b": 10.425, "c": 6.089}, "sites": [["Sr", "4c", 0, 0.2406, 0.25], ["Pt", "4c", 0, 0.893, 0.25], ["Ga", "4c", 0, 0.6539, 0.25], ["Ga", "8e", 0.2668, 0, 0]]}}, "values": {"formation_energy_eV_per_atom": -0.762, "energy_above_hull_meV_per_atom": 0, "cohesive_energy_eV_per_atom": 3.96, "band_gap_eV": 0.0, "states_at_fermi_level_per_eV_per_atom": 0.26, "unenhanced_sommerfeld_coefficient_mJ_per_K2_per_mol_of_atoms": 0.61, "density_g_per_cm3": 8.12, "volume_Å3_per_atom": 20.12, "magnetic_order": "none", "formation_energy_with_spin_orbit_eV_per_atom": -0.749, "band_gap_with_spin_orbit_eV": 0.0, "states_at_fermi_level_with_spin_orbit_per_eV_per_atom": 0.26, "dimensions_of_bonding": 3, "is_polar": false, "nearest_neighbours_Å": {"Pt–Ga": 2.49, "Sr–Ga": 3.23}, "neighbours": {"Sr": "12 Ga at 3.23 to 3.45 Å and 5 Pt (2 at 3.33, 2 at 3.56 and 1 at 3.61 Å)", "Pt": "5 Ga (1 at 2.49 and 4 at 2.55 Å) and 5 Sr (2 at 3.33, 2 at 3.56 and 1 at 3.61 Å)", "Ga1": "1 Pt at 2.49 Å, 4 Ga at 2.66 Å and 4 Sr (2 at 3.23 and 2 at 3.29 Å)", "Ga2": "2 Pt at 2.55 Å, 5 Ga (2 at 2.66, 1 at 2.92 and 2 at 3.03 Å) and 4 Sr (2 at 3.39 and 2 at 3.45 Å) [1 more Ga at 3.43 Å]"}, "shortest_distances_of_other_pairs_Å": {"Pt–Pt": 3.77}, "lowest_mixture_of_other_formulas": [{"formula": "Sr2Pt3Ga5", "space_group": "Ibam", "share_of_atoms": 0.667, "formation_energy_eV_per_atom": -0.857, "structure_is_from": "Alexandria"}, {"formula": "SrGa4", "space_group": "I4/mmm", "share_of_atoms": 0.333, "formation_energy_eV_per_atom": -0.479, "structure_is_from": "the Materials Project"}], "energy_above_that_mixture_meV_per_atom": -31}, "notes_on_the_results": {"notes": ["Learned potentials relaxed some other structures of this formula and put them higher, and DFT didn't calculate them, so one may still be lower. The nearest is in space group I4mm, and is estimated to lie about 10 meV per atom higher.", "The relaxed crystal is itself among the listed phases, one built by analogy with a form of SrPdGa₃.", "No moments survive from a start with parallel spins.", "Its electrons could fill whole bands, but these overlap the next by at least 1.92 eV."]}, "run_times": {"relaxation_and_ground_state": ["The learned potential PET-MAD, first guess at the structure, which DFT may not use (10 atoms): 11 s on 4 vCPUs (AMD EPYC).", "Our DFT code, r²SCAN single point, 4 runs (10 atoms): from 10 s (48 k-points, spin-polarised) to 24 s (448 k-points) on 4 vCPUs (AMD EPYC), summing to 65 s.", "Our DFT code, r²SCAN relaxation (10 atoms, 180 k-points, 6 steps): 12 s on 16 vCPUs (AMD EPYC).", "Our DFT code, r²SCAN single point with band energies (10 atoms, 240 k-points, bands at 179 k-points): 14 s on 16 vCPUs (AMD EPYC).", "Our DFT code, r²SCAN single point with density of states (10 atoms, 90 k-points, 720-point k-mesh for the density of states): 7 s on 16 vCPUs (AMD EPYC).", "Our DFT code, r²SCAN+SOC single point with density of states (10 atoms, 90 k-points, 720-point k-mesh for the density of states): 24 s on 16 vCPUs (AMD EPYC).", "Together these used 20 vCPU-minutes."]}}